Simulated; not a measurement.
{"formula": "KCeNpS4", "space_group": "Imma", "property": "magnetic ground state among collinear orders", "method": {"name": "r²SCAN+rVV10", "program": "dft", "known_error": "On compounds of Ce, Yb and the actinides in our tests, it told rightly whether a magnet has a net moment or is an antiferromagnet in 29 of 41, and gave moments to 30 of 43 that have no magnetic order."}, "notes": ["The moments are spins alone, and a site's is that within a sphere whose radius is about 0.4 of its atom's shortest bond.", "A label such as S1 counts that element's sites, in the structure's order.", "The values with spin–orbit coupling rest on a further run, with no atom moved and the spins started along c. All the others leave it out. A small change in Ce's spin doesn't show that the coupling matters little.", "The polarisation is averaged over about 0.1 eV.", "r²SCAN leaves the 4f electron of trivalent Ce at the Fermi level, which can make an insulator a metal. A partly filled 4f shell has several states in r²SCAN, and a calculation can end in one that is up to 0.1 eV per atom above the lowest.", "A partly filled 5f shell has several states in r²SCAN, and a calculation can end in one that is up to 0.1 eV per atom above the lowest, with another gap and another ranking of the magnetic orders.", "The moments on neptunium are the spins alone, without the orbital moment, which opposes the spin and is usually as large or larger. The real moments on neptunium, and their order, may be quite different, or they may vanish.", "r²SCAN+rVV10 can give a metal moments that are too large, or that the real one lacks, and can choose the wrong order.", "The moment on Ce is the spin alone, without the orbital moment, which opposes the spin and is usually larger."], "caution": "Some of these results are doubtful; see the notes after them.", "values": {"magnetic_order": "ferromagnetic", "kind_of_order_is_decided_in_this_method": false, "net_moment_μB_per_formula_unit": 4.0, "magnetisation_T": 0.22, "site_moments_μB": {"Ce": 0.88, "Np": 3.04, "S1": -0.06, "S2": -0.05}, "spin_polarisation_at_fermi_level_percent": 100, "whole_band_gap_of_the_insulating_spin_eV": 2.78, "with_spin_orbit": {"sizes_of_spin_moments_μB": {"Ce": 0.88, "Np": 2.88}, "net_spin_moment_μB_per_formula_unit": 3.86}, "without_it_on_the_same_k_points": {"sizes_of_spin_moments_μB": {"Ce": 0.88, "Np": 3.04}, "net_spin_moment_μB_per_formula_unit": 4.0}, "list_of_orders": [{"order": "parallel spins", "energy_meV_per_magnetic_atom": 0}, {"order": "spins opposed in none of the Np–Np pairs at 4.16 Å, half at 7.36 Å and 1/4 of the Ce–Np pairs at 4.23 Å", "energy_meV_per_magnetic_atom": 1.9}, {"order": "spins opposed in half of the Np–Np pairs at 4.16 Å, half at 7.36 Å and 1/4 of the Ce–Np pairs at 4.23 Å", "energy_meV_per_magnetic_atom": 5.0}, {"order": "Ce opposed to Np (spins opposed in none of the Np–Np pairs at 4.16 Å, none at 7.36 Å and all of the Ce–Np pairs at 4.23 Å)", "energy_meV_per_magnetic_atom": 7.3}, {"order": "spins opposed in all of the Np–Np pairs at 4.16 Å, all at 7.36 Å and half of the Ce–Np pairs at 4.23 Å", "energy_meV_per_magnetic_atom": 10.4}]}, "structure": {"cell": {"a": 8.317, "b": 8.593, "c": 11.953}, "sites": [["K", "4e", 0, 0.25, 0.6284], ["Ce", "4a", 0, 0, 0], ["Np", "4c", 0.25, 0.25, 0.25], ["S", "8h", 0, 0.0436, 0.2376], ["S", "8i", 0.2198, 0.25, 0.0246]], "relaxed_in": "r²SCAN+rVV10", "starting_structure": "a calculated one from the Alexandria database"}, "ground_state": {"method": "r²SCAN+rVV10", "program": "dft", "energy_above_hull_meV_per_atom": 107}, "notes_on_the_results": {"notes": ["By their coarse meshes of k-points, the list's energies can be several meV off.", "The magnetic order is undecided, since the lowest states are too close to rank with confidence. The values are for one of them.", "This is the lowest state found from ten collinear starts. The list's distances and energies, per Ce or Np atom, are from rougher runs with fewer k-points, on the structure relaxed from parallel spins. The list leaves out further states, from +8.8 up.", "It is a half-metal, with its gap in the minority spin. r²SCAN puts the filled 5f levels of neptunium too high and the empty ones too low, which can close a gap, and then makes its magnetic order and spin polarisation unreliable."]}}